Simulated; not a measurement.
{"formula": "Na3MoO3F3", "space_group": "R3", "property": "spontaneous polarisation and its reversal", "method": {"name": "r²SCAN, by the Berry phase along a path from a relaxed non-polar structure, at 0 K", "program": "The DFT code, with our own scripts for that structure, the path, the branch and the barrier", "known_error": "No measurement tests this route's polarisation, but those of 22 ferroelectric phases were typically 28% from the measured ones in our tests."}, "notes": ["The polarisation by this route is the change from the reference, a non-polar structure halfway to the reversed crystal, on the one branch that the Berry phase follows over 7 points of a path from there to the crystal, which are interpolated and not relaxed. It is the charge that this route carries, and one that moves other atoms, or turns whole molecules, can give another size or the opposite sign.", "The reference was relaxed with its symmetry held, and is given with its own axes, origin and order of sites.", "The shifts of the crystal's sites run from the reference to the crystal, and are measured from the mean of the F atoms.", "The reference is the top of the path. Another route could be easier.", "The ideal field comes from the path's steepest slope of the energy against the polarisation, with the whole crystal turning over at once. Real crystals switch at far lower fields, by moving the walls between domains, if they don't break down first.", "Of four far references that were found, DFT was given only the nearest two.", "References were sought only in the crystal's primitive cell. An antipolar order that needs a larger cell wasn't tried, and could lie far lower, even below the crystal.", "The remaining notes are on the crystal's structure and ground state.", "In a wide-gap oxide of Ti, V, Nb, Ta, Mo or W, the gap in r²SCAN is typically 0 to 15% below the measured edge of absorption, by our tests."], "caution": "Some of these results are doubtful; see the notes after them.", "structure": {"cell": {"a": 5.591, "c": 14.544}, "sites": [["Na", "3a", 0, 0, 0], ["Na", "3a", 0, 0, 0.2187], ["Na", "3a", 0, 0, 0.502], ["Mo", "3a", 0, 0, 0.7279], ["O", "9b", 0.029, 0.4064, 0.4448], ["F", "9b", 0.0796, 0.6916, 0.291]], "relaxed_in": "r²SCAN", "starting_structure": "a measured one from the Crystallography Open Database"}, "values": {"spontaneous_polarisation_μC_per_cm2": null, "switching_barrier_upper_bound_meV_per_atom": 357, "polar_well_depth_upper_bound_meV_per_atom": null, "ideal_switching_field_upper_bound_MV_per_cm": 114, "polarisation_by_this_route_μC_per_cm2": 64.3, "its_components_along_the_axes_μC_per_cm2": {"c": -64.3}, "quanta_between_branches_μC_per_cm2": {"c": 178}, "shifts_along_the_polarisation_Å": {"Na1": 0.64, "Na2": 1.05, "Na3": 0.52, "Mo": 0.92, "O": 0.19, "F": 0.0}, "reference_band_gap_eV": 2.39, "reference_energy_above_the_crystal_meV_per_atom": 357, "reference_structure": {"space_group": "R32", "cell": {"a": 5.783, "c": 13.604}, "sites": [["Na", "3a", 0, 0, 0], ["Na", "6c", 0, 0, 0.247], ["Mo", "3b", 0, 0, 0.5], ["O", "9e", 0.2987, 0, 0.5], ["F", "9d", 0.6237, 0, 0]]}}, "ground_state": {"method": "r²SCAN", "program": "dft", "energy_above_hull_meV_per_atom": 0, "magnetic_order": "none"}, "notes_on_the_results": {"notes": ["The polarisation is given as this route's and not as the crystal's, since a path with a barrier of over 300 meV per atom doesn't show that a field could reverse the crystal.", "The path has a gap at every point that was calculated.", "The reference lies so high that it says little of how firmly the crystal is polar, and no depth is given for the polar well.", "The search went on to far references, which take a large shear, or a shift of over 1.2 Å for some atom or 0.56 Å as a root mean square, but any that DFT was given couldn't be relaxed, or changed too far as it relaxed."]}, "run_times": {"this_property": ["r²SCAN relaxation, 2 runs (10 atoms, 4×4×4 k-mesh): 8 s (2 steps) and 10 s (7 steps) on 4 vCPUs (AMD EPYC).", "r²SCAN relaxation, 4 runs (10 atoms): from 9 s (140 k-points, 3 steps) to 23 s (4×4×4 k-mesh, 21 steps) on 16 vCPUs (AMD EPYC), summing to 60 s.", "r²SCAN single point (10 atoms, 7×7×7 k-mesh): 13 s on 4 vCPUs (AMD EPYC).", "r²SCAN single point, 2 runs (10 atoms, 288 k-points): 9 to 10 s each on 16 vCPUs (AMD EPYC).", "r²SCAN single point with band energies, 2 runs (10 atoms, 4×4×4 k-mesh): 7 s (bands at 3 k-points) and 9 s (bands at 60 k-points) on 4 vCPUs (AMD EPYC).", "r²SCAN single point with Berry-phase polarisation, 7 runs (10 atoms, 6×6×6 k-mesh): 9 to 13 s each on 4 vCPUs (AMD EPYC), summing to 76 s.", "The learned potential PET-OMat, screening of polarisation-switching paths (10 atoms, 4 paths): 25 s on 4 vCPUs (Intel Xeon).", "Together these used 31 vCPU-minutes."]}}